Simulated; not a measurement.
{"formula": "CaMn4O6", "space_group": "P2_1", "property": "band gap", "method": {"name": "HSE06, without phonons or spin–orbit coupling", "program": "dft", "known_error": "In our tests on 44 magnetic insulators of 3d metals, HSE06 missed the measured gap, mostly an edge of absorption, by 0.7 eV on average, and was usually too wide."}, "notes": ["The least direct gap is taken within one spin.", "Coordinates of k are in the reciprocal axes of the conventional cell.", "The remaining notes are on the crystal's structure and ground state.", "r²SCAN+U can choose the wrong magnetic order, or give one to a crystal that really has none.", "With a U, an order of the d orbitals can distort a crystal far more than it really does."], "values": {"band_gap_eV": 2.12, "gap_type": "indirect", "valence_top_at": "zone-boundary point k = (0.5, 0, −0.5)", "conduction_bottom_at": "Γ", "least_direct_gap_eV": 2.18, "least_direct_gap_at": "zone-boundary point k = (0.5, 0, −0.5)", "sizes_of_the_largest_moments_within_atomic_spheres_μB": {"Mn": 4.11}}, "structure": {"cell": {"a": 3.133, "b": 15.236, "c": 5.274, "beta": 102.39}, "sites": [["Ca", "2a", 0.2301, 0, 0.3156], ["Mn", "2a", 0.0361, 0.609, 0.1927], ["Mn", "2a", 0.0488, 0.3826, 0.1885], ["Mn", "2a", 0.327, 0.7067, 0.7174], ["Mn", "2a", 0.3664, 0.2937, 0.7341], ["O", "2a", 0.0153, 0.7603, 0.9658], ["O", "2a", 0.141, 0.489, 0.3627], ["O", "2a", 0.2466, 0.8249, 0.5533], ["O", "2a", 0.3612, 0.1686, 0.5502], ["O", "2a", 0.3741, 0.4107, 0.9288], ["O", "2a", 0.4012, 0.6006, 0.8991]], "relaxed_in": "r²SCAN+U (U = 1.7 eV on Mn)", "starting_structure": "a calculated one from the Materials Project"}, "ground_state": {"method": "r²SCAN+U", "program": "dft", "energy_above_hull_meV_per_atom": 34, "band_gap_eV": 0.89, "magnetic_order": "ferrimagnetic"}, "notes_on_the_results": {"notes": ["Both edges belong to the majority spin.", "The remaining notes are on the crystal's structure and ground state.", "The crystal's relaxation began in space group Cmcm with 22 atoms in the primitive cell, and didn't keep that symmetry.", "Against the structure on which the magnetic orders were first compared, the lowest one's relaxation shifts atoms by up to 0.26 Å."]}, "run_times": {"this_property": ["HSE06 single point with band energies (22 atoms, 28 k-points, bands at 10 k-points, spin-polarised): 1.8 min on 16 vCPUs (AMD EPYC)."]}}